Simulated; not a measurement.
{"formula": "LaInTeO6", "space_group": "P-31c", "property": "relaxed structure and formation energy", "method": {"name": "r²SCAN", "program": "dft", "known_error": "On oxides and halides in our tests, it missed measured formation enthalpies by 0.07 eV per atom and volumes by 1% on average. Its competing phases and elements may have used any of our builds. Put on one zero, their energies agreed within 0.13 meV per atom in nine of ten, but about one magnetic run in fifty ended in another state."}, "notes": ["A learned potential took the relaxation's first steps, and DFT finished it. No distortion of lower symmetry was looked for, except any that an order of spins or orbitals brings, so the crystal may be unstable against one.", "The values with spin–orbit coupling rest on a further run, with no atom moved. All the others leave it out.", "The hull is built from a list of measured and predicted phases of these elements, in the same method. Most of those were relaxed by a learned potential and then loosely by DFT, which in a few left the potential's cell as it was.", "Our list of phases has no other structure of this formula, so none was compared.", "The gap in r²SCAN is typically 20 to 30% too narrow, by our tests."], "values": {"formation_energy_eV_per_atom": -2.151, "energy_above_hull_meV_per_atom": 11, "cohesive_energy_eV_per_atom": 5.0, "band_gap_eV": 3.67, "gap_is_direct": false, "least_direct_gap_eV": 3.74, "density_g_per_cm3": 6.11, "volume_Å3_per_atom": 14.42, "magnetic_order": "none", "formation_energy_with_spin_orbit_eV_per_atom": -2.142, "band_gap_with_spin_orbit_eV": 3.68, "least_direct_gap_with_spin_orbit_eV": 3.73, "dimensions_of_bonding": 3, "is_polar": false, "nearest_neighbours_Å": {"Te–O": 1.93, "In–O": 2.16, "La–O": 2.46}, "neighbours": {"La": "6 O at 2.46 Å [LaO₆ octahedron]", "In": "6 O at 2.16 Å [InO₆ octahedron, angles 75 to 96°]", "Te": "6 O at 1.93 Å [TeO₆ octahedron, angles 86 to 92°]", "O": "1 Te at 1.93 Å, 1 In at 2.16 Å (Te–O–In 99°) and 1 La at 2.46 Å"}, "lowest_mixture_of_other_formulas": [{"formula": "In2TeO6", "space_group": "P321", "share_of_atoms": 0.5, "formation_energy_eV_per_atom": -1.581, "structure_is_from": "the Materials Project"}, {"formula": "La2TeO6", "space_group": "P2_12_12_1", "share_of_atoms": 0.5, "formation_energy_eV_per_atom": -2.741, "structure_is_from": "the Materials Project"}], "energy_above_that_mixture_meV_per_atom": 11}, "structure": {"cell": {"a": 5.41, "c": 10.24}, "sites": [["La", "2b", 0, 0, 0], ["In", "2c", "1/3", "2/3", 0.25], ["Te", "2d", "2/3", "1/3", 0.25], ["O", "12i", 0.0322, 0.381, 0.6424]], "relaxed_in": "r²SCAN", "before_relaxation": {"source": "a calculated one from the Alexandria database", "space_group": "P-31c", "cell": {"a": 5.466, "c": 10.285}, "sites": [["La", "2b", 0, 0, 0], ["In", "2c", "1/3", "2/3", 0.25], ["Te", "2d", "2/3", "1/3", 0.25], ["O", "12i", 0.0321, 0.3791, 0.6413]]}}, "notes_on_the_results": {"notes": ["Through its 6 O, La shares corners with 6 In and 6 Te. Through its 6 O, In shares edges with 3 Te, and corners with 6 La. Through its 6 O, Te shares edges with 3 In, and corners with 6 La.", "The formation energy is relative to double hcp La, tetragonal In, trigonal Te and O₂ molecules.", "No moments survive from a start with parallel spins.", "The band gap is indirect, from a point near k = (0.34, 0.31, 0.46) to Γ. The least direct gap lies at Γ. Here k is in the reciprocal axes of the conventional cell."]}, "run_times": {"relaxation_and_ground_state": ["The learned potential PET-MAD, first guess at the structure, which DFT may not use (18 atoms): 16 s on 4 vCPUs (AMD EPYC).", "r²SCAN single point, 3 runs (18 atoms): from 11 s (32 k-points) to 15 s (196 k-points) on 4 vCPUs (AMD EPYC), summing to 41 s.", "r²SCAN relaxation (18 atoms, 48 k-points, 4 steps): 11 s on 4 vCPUs (AMD EPYC).", "r²SCAN single point with band energies, 3 runs (18 atoms, 48 k-points): from 10 s (bands at 15 k-points) to 14 s (bands at 36 k-points) on 4 vCPUs (AMD EPYC), summing to 36 s.", "r²SCAN+SOC single point with band energies (18 atoms, 32 k-points, bands at 10 k-points): 11 s on 16 vCPUs (AMD EPYC).", "Together these used 9.9 vCPU-minutes."]}}